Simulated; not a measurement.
{"formula": "SrMgGe", "space_group": "Pnma", "property": "point defect", "of": {"defect": "Mg on Sr's site"}, "method": {"name": "DD-RSH-CAM supercell at one k-point, with the atoms held where r²SCAN left them after a search in PBEsol, and corrected for its size", "program": "VASP 6.6.1, with our DFT code for the band gap and the permittivities, and pydefect 0.10.1 for the correction", "known_error": "This sort of defect wasn't checked systematically, but donors' levels deeper than 0.1 eV were 0.4 eV from measured ones on average, and anion vacancies' 0.2 eV."}, "notes": ["Those differ slightly, which adds to the error of any difference between the runs, and can by itself fail a check.", "Charges from +2 to −2 were calculated, in a supercell of 48 atoms whose images lie 11.6 Å apart. There, at one mean-value k-point, away from Γ, VASP relaxed 15 defect structures with PBEsol, and then, with r²SCAN, the best at each charge that the defect held. A relaxation stops, often at its first step in the second functional, once it is predicted to gain under 4 meV more in the first or 8 meV in the second, and that gain is counted. One that runs out of steps may have up to 50 meV left. The size correction (after Kumagai and Oba) uses a static permittivity of 23 to 31 by axis, from our DFT code's perturbation theory with r²SCAN. That functional gives this crystal a direct gap of only 0.32 eV, so the permittivity is a rough one, from a coarse k-mesh that avoids the points of high symmetry.", "An electron that might trap itself beside it wasn't sought. Only the nearest neighbours are listed, so longer bonds may be left out.", "The remaining notes are on the crystal's structure and ground state.", "A real form can lie above another if it is made at high pressure or temperature. DFT can also misrank two forms, as r²SCAN puts rutile above anatase, and hcp Co above bcc."], "caution": "The crystal's structure or ground state is in some doubt; see the notes after the results.", "values": {"host_band_gap_eV": 0.3, "stable_charges": [0], "transition_levels": []}, "structure": {"cell": {"a": 7.842, "b": 4.605, "c": 8.567}, "sites": [["Sr", "4c", 0.0151, 0.25, 0.1834], ["Mg", "4c", 0.1413, 0.25, 0.5629], ["Ge", "4c", 0.2803, 0.25, 0.8914]], "relaxed_in": "r²SCAN", "starting_structure": "a calculated one from the Materials Project"}, "ground_state": {"method": "r²SCAN", "program": "our DFT code", "energy_above_hull_meV_per_atom": 11, "magnetic_order": "none"}, "notes_on_the_results": {"notes": ["VASP then ran DD-RSH-CAM on one of the defect's structures and on the perfect cell, with the atoms held. Those are the states that were stable in r²SCAN or might become so, and the hybrid hasn't tested any other charge. The valence-band top is the perfect cell's highest level, moved by r²SCAN's step from its k-point to the true top, and the gap of 0.3 eV is DD-RSH-CAM's by our DFT code. DD-RSH-CAM's share of exact exchange falls from 100% at short range to 6% at long range, which is the inverse of the crystal's electronic permittivity, and is half way between at 0.4 Å.", "The defect is neutral at every Fermi level, with no level found in the gap. No positive state was found to be stable in the gap. No negative state was found to be stable in the gap.", "Counting from the valence-band top, the study from r²SCAN's energies, in HSE06's gap of 0.4 eV, has no level in the gap.", "At a charge of 0, it has 5 Ge at 2.93 to 3.41 Å, 6 Mg at 3.35 to 3.63 Å and 2 Sr at 3.76 Å, where Sr had 5 Ge at 3.25 to 3.33 Å, 6 Mg at 3.40 to 3.69 Å and 2 Sr at 3.90 Å.", "The remaining notes are on the crystal's structure and ground state.", "The crystal lies 11 meV per atom above another structure of this formula, one built by analogy with a form of BaMgGe, in space group P4/nmm.", "In r²SCAN, a gap as narrow as this crystal's is often half the real one, or less."]}, "run_times": {"this_property": ["Our DFT code, r²SCAN DFPT permittivity and Born charges with their ground state (12 atoms, 128 k-points, 686-point k-mesh for the density and further k-points of its own for the field's response): 86 s on 16 vCPUs (AMD EPYC).", "Our DFT code, RPA@r²SCAN dielectric matrix at one q-point with its ground state (12 atoms, 2 k-points, 1,290 empty bands, 150 eV screening cutoff): 31 s on 16 vCPUs (AMD EPYC).", "Our DFT code, DD-RSH-CAM single point (12 atoms, 54 k-points): 98 s on 16 vCPUs (AMD EPYC).", "Our DFT code, DD-RSH-CAM's screened stand-in single point with band energies (12 atoms, 54 k-points, bands at 4 k-points): 2.4 min on 16 vCPUs (AMD EPYC).", "Our DFT code, r²SCAN single point (12 atoms, 45 k-points): 9 s on 4 vCPUs (AMD EPYC).", "Our DFT code, HSE06 single point with band energies (12 atoms, 54 k-points, bands at 4 k-points): 85 s on 16 vCPUs (AMD EPYC).", "Our DFT code, r²SCAN single point with band energies (12 atoms, 72 k-points, bands at 4 k-points): 10 s on 4 vCPUs (AMD EPYC).", "Our DFT code, r²SCAN DFPT permittivity and Born charges with their ground state (12 atoms, 45 k-points): 1.7 min on 16 vCPUs (AMD EPYC).", "Our DFT code, r²SCAN DFPT Γ-point phonons with their ground state (12 atoms, 45 k-points): 11 min on 16 vCPUs (AMD EPYC).", "pydefect, finite-size charge corrections, 12 runs: 2 to 4 s each on 4 vCPUs (Intel Xeon), summing to 34 s.", "Its runs, timed or not, include those on the perfect crystal, and the semilocal search for the defect's structures."]}}